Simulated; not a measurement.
{"formula": "FeGa5", "space_group": "I4/mcm", "property": "surface energy and work function", "of": {"face": "(0 0 1)", "termination": "half a plane of Ga, with 2 Ga at 1.39 Å beneath it as cut"}, "method": {"name": "r²SCAN on a slab", "program": "dft", "known_error": "In our r²SCAN tests on four faces of Fe and Ni, work functions were 0.25 to 1.0 eV too low, and Fe's mean surface energy matched measurement; other magnets' are untested."}, "notes": ["The slab was started in the crystal's magnetic order, and no other was tried at the face.", "The surface stress is rough: in our test on one face of a metal, it went from 0.8 to 1.9 N/m with the mesh and the thickness.", "The moments are sizes, for each element's outermost atoms, however deep those lie. Each is within a sphere whose radius is about 0.4 of its atom's shortest bond, so a change in that bond at the face changes the value by that alone.", "The cut leaves half of one plane on each side, and a face that ends in a whole plane can have very different values.", "The cut breaks 29.8 Ga–Ga (2.78 Å) and 5.0 Fe–Ga (2.39 Å) bonds per nm², for the two new faces together.", "The slab is bare and stoichiometric. A learned potential (PET-OMat) chose its cut and starting positions, from which r²SCAN relaxed it. A reconstruction may have been missed, and no other thickness was tried.", "The remaining notes are on the crystal's structure and ground state.", "r²SCAN puts the magnetic metals Cr, Fe and Co too low in energy beside many of their compounds, so one that has been made can seem unstable, most of all where that element is among its competing phases.", "r²SCAN can give a metal moments that are too large, or that the real one lacks, and can choose the wrong order."], "caution": "Some of these results are doubtful; see the notes after them.", "structure": {"cell": {"a": 6.342, "c": 9.541}, "sites": [["Fe", "4a", 0, 0, 0.25], ["Ga", "4c", 0, 0, 0], ["Ga", "16l", 0.1523, 0.6523, 0.1458]], "relaxed_in": "r²SCAN", "starting_structure": "a guess, made by putting other elements into another crystal's structure, and relaxing or resizing it with learned potentials", "slab": {"atoms": 72, "thickness_A": 14.3, "surface_cell": {"a": 6.34, "b": 12.68, "gamma": 90.0}}}, "values": {"surface_energy_J_per_m2": 0.97, "work_function_eV": 4.36, "tensile_surface_stress_averaged_over_directions_N_per_m": 1.0, "outer_atoms_move_out_from_slab_middle_A": {"Ga": {"least": -0.41, "greatest": 0.35}}, "moment_within_spheres_of_topmost_atoms_μB": {"Fe": {"least": 1.64, "greatest": 2.12}}, "their_moment_within_spheres_in_the_crystal_μB": {"Fe": 1.78}}, "ground_state": {"method": "r²SCAN", "program": "dft", "energy_above_hull_meV_per_atom": 57, "magnetic_order": "ferromagnetic"}, "notes_on_the_results": {"notes": ["Relaxing forms new Ga–Ga bonds of 2.61 Å in place of severed ones.", "It moves Ga atoms by up to 1.8 Å, so the values are of a face that has rearranged, and may no longer end as it was cut.", "Another cut of this face gives 1.01 J/m², as the mean of its two sides."]}, "run_times": {"this_property": ["The learned potential PET-OMat, first guess at the structure, which DFT may not use (12 atoms): 6 s on 4 vCPUs (AMD EPYC).", "The learned potential PET-OMat, screening and relaxations of candidate slabs, 3 runs (at most 96 atoms): from 85 s (1 face) to 6.4 min (12 faces) on 16 vCPUs, summing to 9.5 min.", "r²SCAN relaxation in a fixed cell, 6 runs (spin-polarised, cell with vacuum): from 80 s (24 atoms, 36 k-points, 6 steps) to 18 min (72 atoms, 18 k-points, 15 steps) on 16 vCPUs, summing to 40 min.", "r²SCAN single point, 11 runs (spin-polarised): from 64 s (36 atoms, 81 k-points, cell with vacuum) to 9.2 min (72 atoms, 45 k-points, cell with vacuum) on 16 vCPUs, summing to 42 min.", "Together these used 24 vCPU-hours.", "These runs were for 6 cuts of its faces together."]}}